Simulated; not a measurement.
{"formula": "Mn3Co4Ge6", "space_group": "Cmm2", "property": "relaxed structure and formation energy", "method": {"name": "r²SCAN", "program": "dft", "known_error": "On magnetic metals in our tests, it missed measured formation enthalpies by 0.08 eV per atom and volumes by 2% on average. Its competing phases and elements may have used one too. Put on one zero, their energies agreed within 0.13 meV per atom in nine of ten, but about one magnetic run in fifty ended in another state."}, "notes": ["A learned potential took the relaxation's first steps, and DFT finished it. No distortion of lower symmetry was looked for, except any that an order of spins or orbitals brings, so the crystal may be unstable against one.", "The hull is built from a list of measured and predicted phases of these elements, in the same method. Most of those were relaxed by a learned potential and then loosely by DFT, which in a few left the potential's cell as it was.", "In our tests the cohesive energies of 22 transition metals missed by 0.4 eV per atom on average, and a compound carries its elements' errors in proportion.", "The states at the Fermi level are averaged over about 0.1 eV.", "A label such as Mn1 counts that element's sites, in the structure's order.", "The formation energy is relative to antiferromagnetic δ-Mn (lower in r²SCAN than its usual form), ferromagnetic fcc Co (lower in r²SCAN than its usual form) and diamond Ge.", "Our list of phases has no other structure of this formula, so none was compared.", "The relaxed crystal is itself among the listed phases, one from the Materials Project.", "r²SCAN puts the magnetic metals Cr, Fe and Co too low in energy beside many of their compounds, so one that has been made can seem unstable, most of all where that element is among its competing phases. In our tests, the formation energies of CoSb, Co₂P, Zr₂Co, HfCo₂, FeGe, FeSi and Cr₃Si lay about 0.1 to 0.2 eV per atom above measured ones, but those of Pt's alloys with Cr or Fe (CrPt₃, FePt, FePt₃ and Fe₃Pt) lay about as far below.", "r²SCAN can give a metal moments that are too large, or that the real one lacks, and can choose the wrong order."], "values": {"formation_energy_eV_per_atom": -0.077, "energy_above_hull_meV_per_atom": 118, "cohesive_energy_eV_per_atom": 4.07, "band_gap_eV": 0.0, "states_at_fermi_level_per_eV_per_atom": 0.28, "unenhanced_sommerfeld_coefficient_mJ_per_K2_per_mol_of_atoms": 0.66, "density_g_per_cm3": 8.06, "volume_Å3_per_atom": 13.26, "magnetic_order": "ferromagnetic", "kind_of_order_is_decided_in_this_method": true, "net_moment_μB_per_formula_unit": 10.39, "dimensions_of_bonding": 3, "is_polar": true, "nearest_neighbours_Å": {"Co–Ge": 2.36, "Mn–Ge": 2.51, "Ge–Ge": 2.59}, "neighbours": {"Mn1": "8 Ge at 2.61 to 2.93 Å, 4 Mn at 3.14 Å and 2 Co at 3.14 Å", "Mn2": "6 Ge (2 at 2.51, 2 at 2.52 and 2 at 2.62 Å), 2 Co at 2.51 Å and 4 Mn (2 at 2.53 and 2 at 3.14 Å) [distorted icosahedron]", "Co1": "6 Ge (2 at 2.49, 2 at 2.52 and 2 at 2.64 Å) and 6 Mn (4 at 2.51 and 2 at 3.14 Å) [distorted icosahedron]", "Co2 and Co3": "6 Ge at 2.36 to 2.60 Å and 4 Co at 2.51 to 2.53 Å", "Ge1": "1 Ge at 2.59 Å, 5 Mn (1 at 2.61 and 4 at 2.62 Å) and 2 Co at 2.64 Å", "Ge2": "6 Co (4 at 2.58 and 2 at 2.60 Å), 1 Ge at 2.59 Å and 1 Mn at 2.64 Å", "Ge3": "4 Co (1 at 2.36, 2 at 2.37 and 1 at 2.52 Å) and 2 Mn at 2.52 Å", "Ge4": "4 Co (1 at 2.37, 2 at 2.38 and 1 at 2.49 Å), 5 Mn (2 at 2.51, 1 at 2.89 and 2 at 2.93 Å) and 3 Ge at 2.91 Å"}, "lowest_mixture_of_other_formulas": [{"formula": "MnCoGe", "space_group": "Ima2", "share_of_atoms": 0.462, "formation_energy_eV_per_atom": -0.242, "structure_is_by_analogy": true}, {"formula": "Co2MnGe", "space_group": "Fm-3m", "share_of_atoms": 0.308, "formation_energy_eV_per_atom": -0.272, "structure_is_from": "the Materials Project"}, {"formula": "Ge", "share_of_atoms": 0.231}], "energy_above_that_mixture_meV_per_atom": 118}, "structure": {"cell": {"a": 5.065, "b": 8.676, "c": 7.844}, "sites": [["Mn", "2a", 0, 0, 0], ["Mn", "4c", 0.25, 0.25, 0.2399], ["Co", "2b", 0, 0.5, 0.2371], ["Co", "2b", 0, 0.5, 0.7399], ["Co", "4c", 0.25, 0.25, 0.7393], ["Ge", "2a", 0, 0, 0.3333], ["Ge", "2a", 0, 0, 0.6637], ["Ge", "4e", 0, 0.3347, 0.5013], ["Ge", "4e", 0, 0.3323, 0.9791]], "relaxed_in": "r²SCAN", "before_relaxation": {"source": "a calculated one from the Materials Project", "space_group": "Cmm2", "cell": {"a": 5.092, "b": 8.736, "c": 7.854}, "sites": [["Mn", "2a", 0, 0, 0], ["Mn", "4c", 0.25, 0.25, 0.2475], ["Co", "2b", 0, 0.5, 0.2475], ["Co", "2b", 0, 0.5, 0.7482], ["Co", "4c", 0.25, 0.25, 0.7486], ["Ge", "2a", 0, 0, 0.3318], ["Ge", "2a", 0, 0, 0.6684], ["Ge", "4e", 0, 0.3345, 0.506], ["Ge", "4e", 0, 0.3346, 0.9913]]}}, "notes_on_the_results": {"notes": ["Its electrons could fill whole bands, but these overlap the next by at least 0.98 eV."]}, "run_times": {"relaxation_and_ground_state": ["The learned potential PET-OMat, first guess at the structure, which DFT may not use (13 atoms): 8 s on 4 vCPUs (Intel Xeon).", "r²SCAN single point, 6 runs (spin-polarised): from 22 s (13 atoms, 75 k-points) to 4.0 min (26 atoms, 144 k-points, light settings) on 4 vCPUs, summing to 8.2 min.", "r²SCAN single point, 2 runs (26 atoms, 144 k-points, spin-polarised, light settings): 6 s each on one H100 GPU.", "r²SCAN single point, 4 runs (spin-polarised): from 50 s (13 atoms, 600 k-points) to 90 s (26 atoms, 144 k-points, light settings) on 16 vCPUs, summing to 5.2 min.", "r²SCAN relaxation, 2 runs (spin-polarised): 62 s (26 atoms, 300 k-points, 4 steps) and 78 s (13 atoms, 240 k-points, 6 steps) on 16 vCPUs.", "r²SCAN single point, 4 runs (spin-polarised, light settings): from 5.0 min to 9.3 min (both of those: 26 atoms, 144 k-points) on 4 vCPUs (Intel Xeon 6975P-C), summing to 27 min.", "r²SCAN single point, 4 runs (spin-polarised, light settings): from 60 s to 6.2 min (both of those: 26 atoms, 144 k-points) on 16 vCPUs (AMD EPYC), summing to 11 min.", "r²SCAN single point, 3 runs (26 atoms, 144 k-points, spin-polarised, light settings): 31 s to 2.3 min each on one H100 GPU, summing to 5.0 min.", "r²SCAN single point with band energies (13 atoms, 600 k-points, bands at 219 k-points, spin-polarised): 5 s on one H100 GPU.", "Together these used 7.4 vCPU-hours and 5.2 min of an H100."]}}